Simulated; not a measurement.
{"formula": "Sr2PaSe4", "space_group": "Pbam", "property": "Bader charges", "method": {"name": "r²SCAN+rVV10, with Bader's analysis of the density", "program": "our DFT code", "known_error": "In our tests on over 100 crystals, our DFT code's and VASP's mean charges of an element differed by 0.01 e in the median, and by about 0.3 e at most, in perchlorates, where our DFT code's match a calculation with all the electrons."}, "notes": ["Sites are numbered by element in the order of the structure's list, and are given only where an element's atoms differ by 0.05 e or more.", "A Bader charge is not an oxidation state: in a salt it's usually smaller, and in an alloy it also counts how the atoms share the space.", "Our own script averages the atoms' charges, and gives any maximum of the density on a bond between two like atoms of a non-metal or metalloid to those atoms.", "The values leave out spin–orbit coupling.", "The remaining notes are on the crystal's structure and ground state.", "Few compounds of Pa have been made, so a missing competing phase is likelier than usual.", "A partly filled 5f shell has several states in r²SCAN, and a calculation can end in one that is up to 0.1 eV per atom above the lowest, with another gap and another ranking of the magnetic orders.", "r²SCAN puts the filled 5f levels of protactinium too high and the empty ones too low, so the real gap may be much wider than r²SCAN's.", "With spin–orbit coupling a gap in r²SCAN+rVV10 is usually too narrow, so it needn't be nearer the real one than the gap without.", "r²SCAN+rVV10 can choose the wrong magnetic order, or give one to a crystal that really has none."], "caution": "The crystal's structure or ground state is in some doubt; see the notes after the results.", "structure": {"cell": {"a": 7.675, "b": 12.632, "c": 4.383}, "sites": [["Sr", "4g", 0.089, 0.3161, 0], ["Pa", "2b", 0, 0, 0.5], ["Se", "4g", 0.2369, 0.0479, 0], ["Se", "4h", 0.1312, 0.7917, 0.5]], "relaxed_in": "r²SCAN+rVV10", "starting_structure": "a calculated one from the Alexandria database"}, "values": {"mean_charges_e": {"Sr": 1.52, "Pa": 2.13, "Se": -1.29}, "charges_of_unlike_sites_e": {"Se1": -1.26, "Se2": -1.33}, "mean_basin_volumes_Å3": {"Sr": 19.9, "Pa": 21.6, "Se": 37.6}}, "ground_state": {"method": "r²SCAN+rVV10", "program": "our DFT code", "energy_above_hull_meV_per_atom": 20, "magnetic_order": "antiferromagnetic"}, "notes_on_the_results": {"notes": ["The remaining notes are on the crystal's structure and ground state.", "The ground state's moments on protactinium are the spins alone, without the orbital moments that spin–orbit coupling brings. The real moments on protactinium, and their order, may be quite different, or they may vanish.", "The ground state's band edges weren't searched for again with spin–orbit coupling, so its gap with that may be too wide."]}, "run_times": {"this_property": ["Our DFT code, r²SCAN+rVV10 single point with Bader charges (28 atoms, 120 k-points, spin-polarised): 3.3 min on 16 vCPUs (Intel Xeon)."]}}